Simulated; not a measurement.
{"step": "Ti(CH3NCH2)* → Ti* + CH3NCH2*", "face": "C54-TiSi₂(131)", "about": "Part of a network of reactions for the thermal atomic layer deposition of TiSi2 on itself. The slab was cut from the crystal at rev-vdW-DF2's lattice (a = 4.805, b = 8.267, c = 8.541 Å), and is 7.5 Å thick, with its lowest 50% of atoms held and Si and Ti outermost. In rev-vdW-DF2 its surface energy is 10% above that of the lowest face that was tried, (111), at chemical potentials midway between those of the film's equilibria with its two neighbouring solids. In rev-vdW-DF2's tests of this slab with Cl, CO and an adatom, a finer k-mesh than the energies' moved an energy of adsorption by up to 0.01 eV (0.8%), a wider cell (where the site was the same) by 0.008 eV (0.5%), and more held layers by 0.01 eV (0.7%), where the percentages are of those energies' mean size. By rev-vdW-DF2's static energies this ending would take up more Si even at the film's Si-poor limit, so a lone fragment here binds to a face that would probably be partly covered. The film is taken to be this form of the crystal, though it may grow in another, or be amorphous.", "method": "Plane-wave PAW DFT in our DFT code. rev-vdW-DF2 made the structures and vibrations, from starts that learned potentials proposed, and r²SCAN+rVV10, optB88-vdW and RPBE are single points on those structures. optB88-vdW is close kin to rev-vdW-DF2, so their agreement shows little, and RPBE has no dispersion, so it binds large fragments too weakly. A star marks what is adsorbed. Each fragment is alone in its cell on a clean face, where a film that grows is crowded and rough. Energies are electronic, with no zero-point energy unless they say so. The slab is Ti24Si48, with its lowest 36 atoms held, in a cell of 1.11 nm² by 25 Å, with a dipole correction. Its k-mesh is 2×2 shifted for structures and 3×3 shifted for energies, which are extrapolated from a Gaussian smearing of 0.2 eV. Each energy had a search for lower electronic states. rev-vdW-DF2's also tested for a magnet, and the other methods have spin only where it found one. Wavenumbers are with the slab held still, so by the reduced mass the stretch of a bond to one of its atoms is too low, by up to about half where that atom is much the lighter. Reactants and products are each at their lowest found, and apart, from runs that aren't among those timed here. Atoms count as bonded within 1.22 times the sum of their covalent radii plus 0.1 Å, and hollows of different stacking aren't told apart.", "search": "The learned potential PET-MAD began 18 scans and 40 guesses with the bonds half made, and refined the lowest, which it also tried at 24 other places. Another learned potential climbed from 32 copies of the lowest tops. DFT tried 3 of the lowest paths, and a lower one may exist. Moves between sites and conformers are taken to be faster than the step. One calculator jumped between all these structures, which is the likely cause of any warning on its trajectory's energy.", "known_errors": ["Against 15 barriers of small molecules on Ru, Rh, Ir and NiAl, derived from measurements (three are those of functionals that match molecular beams, one of them RPBE), the mean absolute error was 0.41 eV (46% of the mean size) in rev-vdW-DF2, 0.50 (55%) in r²SCAN+rVV10, 0.35 (39%) in optB88-vdW and 0.16 (18%) in RPBE. On average rev-vdW-DF2 put the 7 from the gas 0.56 eV (77%) too low, the 5 splittings on the surface 0.29 eV (31%) too low and the 3 recombinations 0.28 eV (22%) too high. In rev-vdW-DF2, 29 differences between them of over 0.2 eV (0.87 on average) were 58% off, and 86% had the right sign. So rev-vdW-DF2 missed our pass mark (0.2 eV and 25%, with differences under 50% off and 85% right in sign). RPBE met it. Trends between faces are barely tested. No measured case had a halogen, a precursor or a large ligand, or was on Mo or a silicide.", "In all 26 whole reactions that were checked against tabulated enthalpies (of metal halides, carbonyls and RuO₄), all four methods put the way from the gaseous precursor to the film too far uphill, by a mean 1.6 to 1.9 eV a molecule (47% to 57% of the mean size). Their spread doesn't show this error, and how it's shared among the steps is unknown.", "A random 162 steps were searched again on PET-MAD alone, about three times as hard and from another seed. In rev-vdW-DF2 its top was over 0.1 eV lower (about 14% of a typical barrier) in 24, and that much higher in 11. Only 10 of the lower ones were converged saddles that lead to the products, and those were at most 0.5 eV lower.", "As a test of the program alone, VASP made r²SCAN+rVV10 single points on the same structures for 1099 steps of smaller fragments without spin. Its barriers differed from our DFT code's by a mean 0.004 eV (0.6% of their mean size), and by at most 0.03."], "outcome": "In DFT a rough band between a minimum of the reactants and one of the products showed no saddle above both, so the top is the highest minimum on it.", "top_above_the_reactants_eV": {"rev-vdW-DF2": 0.7, "r²SCAN+rVV10": 0.72, "optB88-vdW": 0.69, "RPBE": 0.78, "range": "0.09 eV, 12% of their mean size (0.03 eV without RPBE)"}, "reaction_energy_eV": {"rev-vdW-DF2": 0.35, "r²SCAN+rVV10": 0.35, "optB88-vdW": 0.38, "RPBE": 0.56, "range": "0.21 eV, 51% of their mean size (0.03 eV without RPBE)", "signs": "agree"}, "rates": {"about": "By transition-state theory, at kT/h over the highest in free energy of the top and the two sides, with no tunnelling, diffusion or count of equivalent paths. Where two fragments meet, a constant is per site, and is to be multiplied by both coverages. The adsorbate's atoms vibrate harmonically on a rigid slab, with imaginary modes and those under 50 cm⁻¹ raised to that, which understates the entropy of what is loosely bound.", "°C": [200, 300, 400], "forward": {"rev-vdW-DF2_zero_point_change_to_the_top_eV": -0.01, "rev-vdW-DF2_prefactor_over_the_top_at_300_°C_per_s": "1.6e+13", "log10_rate_constant_per_s": {"rev-vdW-DF2": [5.8, 7.1, 8.1], "r²SCAN+rVV10": [5.6, 7.0, 8.0], "optB88-vdW": [5.9, 7.2, 8.2], "RPBE": [5.0, 6.5, 7.5], "range": [0.9, 0.7, 0.7], "range_without_RPBE": [0.3, 0.2, 0.2]}}, "backward": {"rev-vdW-DF2_zero_point_change_to_the_top_eV": -0.05, "rev-vdW-DF2_prefactor_over_the_top_at_300_°C_per_s": "1.1e+14", "log10_rate_constant_per_s": {"rev-vdW-DF2": [10.7, 11.4, 11.9], "r²SCAN+rVV10": [10.5, 11.2, 11.8], "optB88-vdW": [11.1, 11.7, 12.2], "RPBE": [12.1, 12.6, 12.9], "range": [1.6, 1.4, 1.1], "range_without_RPBE": [0.6, 0.5, 0.4]}}}, "in_rev-vdW-DF2": {"apart": {"Ti(CH3NCH2)*": "Ti to 4 Si and 2 Ti; N to 1 Ti", "Ti*": "Ti to 4 Si and 1 Ti", "CH3NCH2*": "C to 1 Si; N to 1 Si and 1 Ti"}, "along_the_path": {"before": {"eV_against_the_top_on_the_structures_mesh": -0.48, "parting_Ti1–N5_Å": 2.11, "bonded": "Ti to 4 Si and 2 Ti; C to 1 Si; N to 1 Ti"}, "top": {"eV_against_the_top_on_the_structures_mesh": 0.0, "parting_Ti1–N5_Å": 3.72, "bonded": "Ti to 4 Si and 2 Ti; C to 1 Si; N to 1 Ti"}, "after": {"eV_against_the_top_on_the_structures_mesh": 0.0, "parting_Ti1–N5_Å": 3.72, "bonded": "Ti to 4 Si and 2 Ti; C to 1 Si; N to 1 Ti"}}, "at_the_top": {"bonds_to_the_slab_Å": {"Ti1–Si(s)": [2.39, 2.4, 2.48, 3.1], "Ti1–Ti(s)": [2.81, 3.37], "C2–Si(s)": [1.97], "N5–Ti(s)": [1.95]}, "own_bonds_Å": {"C2–H3": 1.12, "C2–H4": 1.11, "C2–N5": 1.45, "N5–C6": 1.45, "C6–H7": 1.11, "C6–H8": 1.11, "C6–H9": 1.1}, "bader_charge_e": -0.15, "bader_charges_e": {"Ti1": 0.93, "C2": -0.27, "H3": -0.04, "H4": 0.01, "N5": -1.11, "C6": 0.34, "H7": -0.01, "H8": -0.01, "H9": 0.01}, "work_function_eV": {"clean": 4.38, "with_it": 3.8}, "d_band_centre_of_the_bonded_atoms_when_clean_eV": 1.16, "largest_move_of_a_slab_atom_Å": 0.39, "wavenumbers_cm-1": "56 98 150 169 187 206 219 247 283 410 595 684 936 1062 1092 1113 1125 1201 1381 1396 1420 1435 2728 2825 2856 2893 2995", "structure_Å": "Ti1 0.00 0.00 1.10; C2 -1.22 -3.05 1.93; H3 -1.26 -2.22 2.68; H4 -1.98 -3.79 2.26; N5 0.11 -3.64 1.86; C6 0.50 -4.36 3.06; H7 -0.20 -5.19 3.27; H8 0.50 -3.69 3.94; H9 1.51 -4.78 2.93; Ti(s) 0.36 0.71 -2.17; Ti(s) -2.20 -0.01 -0.66; Si(s) 0.36 -1.40 -0.80; Si(s) -1.76 -2.37 0.17; Si(s) 2.17 0.64 0.08; Si(s) -0.85 2.02 0.12; Ti(s) 0.88 -3.69 0.08"}}, "notes": ["Another path has a saddle in rev-vdW-DF2, at +0.46 eV from this top."], "run_times": ["a search for a fragment's poses with the learned potential PET-MAD (81 atoms): 485 s on 16 vCPUs (Intel Xeon).", "a search for a step's saddles with the learned potential PET-MAD (81 atoms): 1,516 s on 16 vCPUs (Intel Xeon).", "rev-vdW-DF2 search for a saddle and its ends in our DFT code, with the learned potential PET-MAD choosing the steps, 2 runs (81 atoms): 570 to 2,028 s each on 16 vCPUs (Intel Xeon).", "rev-vdW-DF2 relaxation of a slab in our DFT code (72 atoms): 31 s on 16 vCPUs (AMD EPYC).", "rev-vdW-DF2 single point on a slab in our DFT code, with a search for lower electronic states, 3 runs (72 to 81 atoms): 14 to 344 s each on 16 vCPUs (AMD EPYC, Intel Xeon).", "r²SCAN+rVV10 single point on a slab in our DFT code, with a search for lower electronic states, 2 runs (72 to 81 atoms): 104 to 163 s each on 16 vCPUs (AMD EPYC, Intel Xeon).", "optB88-vdW single point on a slab in our DFT code, with a search for lower electronic states, 2 runs (72 to 81 atoms): 31 to 68 s each on 16 vCPUs (AMD EPYC, Intel Xeon).", "RPBE single point on a slab in our DFT code, with a search for lower electronic states, 2 runs (72 to 81 atoms): 40 to 66 s each on 16 vCPUs (Intel Xeon).", "searches for saddles and their ends with a learned potential, and not DFT (81 atoms): 33 s on one shared H100.", "rev-vdW-DF2 force constants of an adsorbate by finite differences in our DFT code, 2 runs (81 atoms): 398 to 559 s each on 16 vCPUs (AMD EPYC, Intel Xeon)."]}